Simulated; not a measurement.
{"formula": "MgZnGeO4", "space_group": "P4_122", "property": "relaxed structure and formation energy", "method": {"name": "r²SCAN", "program": "dft", "known_error": "On oxides and halides in our tests, it missed measured formation enthalpies by 0.07 eV per atom and volumes by 1% on average. Its competing phases and elements may have used any of our builds. Put on one zero, their energies agreed within 0.13 meV per atom in nine of ten, but about one magnetic run in fifty ended in another state."}, "notes": ["A learned potential took the relaxation's first steps, and DFT finished it. No distortion of lower symmetry was looked for, except any that an order of spins or orbitals brings, so the crystal may be unstable against one.", "The hull is built from a list of measured and predicted phases of these elements, in the same method. Most of those were relaxed by a learned potential and then loosely by DFT, which in a few left the potential's cell as it was.", "A label such as O1 counts that element's sites, in the structure's order.", "The formation energy is relative to hcp Mg, hcp Zn, diamond Ge and O₂ molecules.", "Our list of phases has no other structure of this formula, so none was compared.", "The gap in r²SCAN is typically 20 to 30% too narrow, by our tests."], "structure": {"cell": {"a": 5.895, "c": 8.255}, "sites": [["Mg", "4a", 0, 0.2494, 0], ["Zn", "4c", 0.249, 0.249, 0.375], ["Ge", "4b", 0.5, 0.246, 0], ["O", "8d", 0.0327, 0.2676, 0.7504], ["O", "8d", 0.2679, 0.4812, 0.9809]], "relaxed_in": "r²SCAN", "before_relaxation": {"source": "a calculated one from the Open Quantum Materials Database", "space_group": "P4_122", "cell": {"a": 5.892, "c": 8.274}, "sites": [["Mg", "4a", 0, 0.2481, 0], ["Zn", "4c", 0.2496, 0.2496, 0.375], ["Ge", "4b", 0.5, 0.2438, 0], ["O", "8d", 0.0306, 0.2654, 0.7519], ["O", "8d", 0.2657, 0.4803, 0.9816]]}}, "values": {"formation_energy_eV_per_atom": -2.175, "energy_above_hull_meV_per_atom": 0, "cohesive_energy_eV_per_atom": 4.81, "band_gap_eV": 3.53, "gap_is_direct": false, "least_direct_gap_eV": 3.64, "density_g_per_cm3": 5.24, "volume_Å3_per_atom": 10.24, "magnetic_order": "none", "dimensions_of_bonding": 3, "is_polar": false, "nearest_neighbours_Å": {"Ge–O": 1.86, "Zn–O": 1.96, "Mg–O": 2.03}, "neighbours": {"Mg": "6 O (2 at 2.03, 2 at 2.07 and 2 at 2.09 Å) [MgO₆ octahedron, angles 80 to 102°]", "Zn": "4 O (2 at 1.96 and 2 at 1.99 Å) [ZnO₄ tetrahedron, angles 106 to 112°]", "Ge": "6 O (2 at 1.86, 2 at 1.91 and 2 at 1.95 Å) [GeO₆ octahedron, angles 80 to 95°]", "O1": "1 Ge at 1.86 Å, 1 Zn at 1.96 Å and 2 Mg at 2.03 and 2.07 Å", "O2": "2 Ge at 1.91 and 1.95 Å, 1 Zn at 1.99 Å and 1 Mg at 2.09 Å"}, "shortest_distances_of_other_pairs_Å": {"Mg–Ge": 2.92, "Mg–Mg": 2.93, "Ge–Ge": 2.96, "Mg–Zn": 3.43, "Zn–Ge": 3.43, "Zn–Zn": 3.59}, "lowest_mixture_of_other_formulas": [{"formula": "Mg2GeO4", "space_group": "Fd-3m", "share_of_atoms": 0.5, "formation_energy_eV_per_atom": -2.568, "structure_is_from": "the Materials Project"}, {"formula": "Zn2GeO4", "space_group": "P4_122", "share_of_atoms": 0.5, "formation_energy_eV_per_atom": -1.753, "structure_is_from": "Alexandria"}], "energy_above_that_mixture_meV_per_atom": -14}, "notes_on_the_results": {"notes": ["Through its 6 O, Mg shares edges with 2 Mg and 4 Ge, and corners with 6 Zn. Through its 4 O, Zn shares corners with 6 Mg and 6 Ge. Through its 6 O, Ge shares edges with 4 Mg and 2 Ge, and corners with 6 Zn.", "The Zn₂GeO₄ in the mixture lies 8 meV per atom below a measured form, which is in space group R-3 (COD 9014631).", "The relaxed crystal is itself among the listed phases, one from OQMD.", "No moments survive from a start with parallel spins.", "The band gap is indirect, from X to Γ. The least direct gap lies at Γ."]}, "run_times": {"relaxation_and_ground_state": ["The learned potential PET-MAD, first guess at the structure, which DFT may not use (28 atoms): 16 s on 4 vCPUs (AMD EPYC).", "r²SCAN single point, 2 runs (28 atoms): 29 s (36 k-points, spin-polarised) and 37 s (150 k-points) on 4 vCPUs (AMD EPYC).", "r²SCAN relaxation (28 atoms, 36 k-points, 4 steps): 9 s on 16 vCPUs (AMD EPYC).", "r²SCAN single point with band energies, 2 runs (28 atoms, 36 k-points): 12 s (bands at 24 k-points) and 17 s (bands at 65 k-points) on 16 vCPUs (AMD EPYC).", "Together these used 16 vCPU-minutes."]}}